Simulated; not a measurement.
{"formula": "La4MgZn5", "space_group": "P4/mmm", "property": "electric field gradients and quadrupole couplings", "method": {"name": "r²SCAN", "program": "dft", "known_error": "In our tests on 74 crystals, none a known magnet or with a U, 83 quadrupole couplings lay typically 10% from the measured ones, but small ones can be far off, and in four salts with nearly degenerate d orbitals Fe's Mössbauer splittings were mostly 1.6 to 3 times too large."}, "notes": ["The gradients are for atoms at rest. Vzz is the tensor's principal value of largest size. A coupling is the size of eQVzz/h, for the isotope's tabulated quadrupole moment Q (Stone, IAEA, INDC(NDS)-0833, 2021). A site's number counts its element's sites in the structure's order.", "The gradients are those of the magnetic state, whose order, uneven filling of the orbitals or slight distortion can give a site a gradient or an asymmetry that the structure's symmetry forbids. Where it makes a site's atoms differ, the largest is given. An NQR line leaves out the hyperfine field of that order, which would split it."], "caution": "Some of these results are doubtful; see the notes after them.", "structure": {"cell": {"a": 3.67, "c": 18.385}, "sites": [["La", "2g", 0, 0, 0.1888], ["La", "2g", 0, 0, 0.395], ["Mg", "1a", 0, 0, 0], ["Zn", "1d", 0.5, 0.5, 0.5], ["Zn", "2h", 0.5, 0.5, 0.078], ["Zn", "2h", 0.5, 0.5, 0.2924]], "relaxed_in": "r²SCAN", "starting_structure": "a calculated one from the Alexandria database"}, "values": {"sites": {"La1": {"Vzz_1e21_V_per_m2": -5.54, "asymmetry": 0.0, "Vzz_axis": "along c (towards a neighbouring Mg)", "isotope": "139La", "quadrupole_coupling_size_MHz": 27.6, "highest_NQR_line_MHz": 5.91}, "La2": {"Vzz_1e21_V_per_m2": -2.25, "asymmetry": 0.0, "Vzz_axis": "along c", "isotope": "139La", "quadrupole_coupling_size_MHz": 11.2, "highest_NQR_line_MHz": 2.41}, "Mg": {"Vzz_1e21_V_per_m2": -0.85, "asymmetry": 0.0, "isotope": "25Mg", "quadrupole_coupling_size_MHz": 4.1, "highest_NQR_line_MHz": 1.23}, "Zn1": {"Vzz_1e21_V_per_m2": 0.17, "asymmetry": 0.0, "isotope": "67Zn", "quadrupole_coupling_size_MHz": 0.513, "highest_NQR_line_MHz": 0.154}, "Zn2": {"Vzz_1e21_V_per_m2": -1.72, "asymmetry": 0.0, "isotope": "67Zn", "quadrupole_coupling_size_MHz": 5.07, "highest_NQR_line_MHz": 1.52}, "Zn3": {"Vzz_1e21_V_per_m2": 0.5, "asymmetry": 0.0, "isotope": "67Zn", "quadrupole_coupling_size_MHz": 1.46, "highest_NQR_line_MHz": 0.438}}}, "ground_state": {"method": "r²SCAN", "program": "dft", "energy_above_hull_meV_per_atom": 71, "magnetic_order": "ferrimagnetic", "kind_of_order_is_decided_in_this_method": false}, "notes_on_the_results": {"notes": ["At Mg, Zn1, Zn2 and Zn3, a coarser mesh of k-points may change the gradient by up to a quarter, or by 0.04 × 10²¹ V/m² where it is small.", "The remaining notes are on the crystal's structure and ground state.", "The magnetic order is undecided, since the lowest states are too close to rank with confidence. DFT often gives a metal weak moments that the real one lacks, so this one's may not be real."]}, "run_times": {"this_property": ["r²SCAN single point with electric field gradients, 2 runs (10 atoms, spin-polarised): 45 s (864 k-points) and 54 s (1,536 k-points) on 16 vCPUs (AMD EPYC)."]}}